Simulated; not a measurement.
{"material": "amorphous AlPO₄ on monolayer MoS₂", "family": "amorphous insulators on monolayer channels", "design": {"channel": "MoS2", "host": "P", "guest": "Al", "share": 0.5, "nitrogen": 0}, "what": "one cell of amorphous AlPO₄", "formula": "Al19O76P19", "method": "Quenched from the melt with the learned potential PET-MAD, which also gave the vibrations, and relaxed with its cell in r²SCAN (our DFT code). The gap with vibrations is from one snapshot, so its difference from the gap at rest is noisy. A gap is at Γ. It passes over one filled level for every 20 anions, and up to as many empty ones that are spread over fewer than ten atoms. The optical permittivity is from r²SCAN in VASP.", "check_against_measurements": {"summary": "This method failed its check, against 20 barriers for holes by photoemission on MoS₂ and WS₂ of one or more layers. A change of insulator was 1.31 eV off (root mean square), where 0.5 was allowed and predicting no change gives 1.28. The values were 1.0 eV off, and the worst, one each of TiO₂ and ZnO, 2.5 eV. Three changes of channel on silica were 0.95 eV off, against 0.57. Six conduction edges by internal photoemission were from 0.4 eV too low to 1.4 eV too high. These figures are from before hydrogen was tethered to the anions in the melt. The channel's gap, which the barrier for electrons subtracts, is unchecked, as are the density, the permittivity and the bonds.", "properties": {}}, "caveats": ["By our own rule, a cell is partly crystallised if its cations' strongest Bragg peak is over half a perfect crystal's. Glassy ones have 0.15 to 0.4 of it, and some lie between.", "The hybrid's gaps of these glasses can miss those of real films by about 2 eV either way. Silica's is 9.9 eV against a measured 8.9 (Afanas'ev and Stesmans, 2000)."], "quench_ps": 13.8, "partly_crystallised": false, "density_g_cm3": 2.174, "optical_permittivity_zz": 2.093, "gap_ev": {"r2scan": 5.167, "hse06": 6.233, "dielectric_dependent_pbe0": 9.313, "dielectric_dependent_pbe0_with_vibrations": 8.807}, "cations": {"Al": {"anions_around": 4.158, "median_bond_angstrom": 1.772}, "P": {"anions_around": 4.0, "median_bond_angstrom": 1.521}}, "largest_force_left_ev_angstrom": 0.017, "structure_from_learned_potential": {"lattice_angstrom": [[12.146, 0.0, 0.0], [0.0, 12.146, 0.0], [0.0, 0.0, 12.146]], "sites_fractional": [["O", 0.4708, 0.811, 0.0135], ["Al", 0.7672, 0.532, 0.3157], ["O", 0.3666, 0.7952, 0.2134], ["O", 0.5385, 0.4101, 0.897], ["Al", 0.0483, 0.8984, 0.4105], ["O", 0.2866, 0.9791, 0.2339], ["O", 0.0998, 0.5519, 0.3337], ["O", 0.7509, 0.4701, 0.1868], ["P", 0.1921, 0.6531, 0.8067], ["O", 0.9516, 0.1992, 0.9915], ["O", 0.1773, 0.8686, 0.087], ["Al", 0.4115, 0.7065, 0.1025], ["O", 0.965, 0.5887, 0.4803], ["P", 0.3349, 0.0278, 0.6929], ["O", 0.1318, 0.6962, 0.6931], ["O", 0.3341, 0.8633, 0.4022], ["Al", 0.1624, 0.7256, 0.045], ["P", 0.1699, 0.1677, 0.8029], ["O", 0.4805, 0.2141, 0.9236], ["P", 0.8111, 0.7371, 0.6255], ["O", 0.3212, 0.9172, 0.7461], ["O", 0.1309, 0.0656, 0.136], ["O", 0.2644, 0.6717, 0.4125], ["O", 0.8014, 0.0277, 0.0633], ["O", 0.3525, 0.7608, 0.5747], ["P", 0.9257, 0.6907, 0.1561], ["O", 0.2858, 0.663, 0.0569], ["O", 0.0406, 0.8681, 0.7569], ["P", 0.0491, 0.79, 0.6617], ["O", 0.4502, 0.0619, 0.6673], ["O", 0.533, 0.1376, 0.3756], ["P", 0.6919, 0.0262, 0.1218], ["O", 0.341, 0.3634, 0.8885], ["O", 0.7311, 0.3916, 0.7647], ["O", 0.4678, 0.297, 0.7388], ["O", 0.9153, 0.6141, 0.2757], ["O", 0.8572, 0.2387, 0.7043], ["Al", 0.3868, 0.7877, 0.7149], ["P", 0.8106, 0.9504, 0.4999], ["O", 0.9103, 0.4178, 0.0722], ["O", 0.085, 0.0939, 0.7483], ["P", 0.2169, 0.0993, 0.4907], ["P", 0.8092, 0.4899, 0.0787], ["O", 0.3211, 0.452, 0.454], ["Al", 0.8534, 0.5092, 0.5369], ["Al", 0.5195, 0.1931, 0.6546], ["O", 0.4034, 0.2926, 0.3393], ["O", 0.6559, 0.8142, 0.9205], ["O", 0.7356, 0.4811, 0.9812], ["O", 0.1644, 0.2871, 0.7711], ["O", 0.7214, 0.148, 0.8827], ["Al", 0.066, 0.1076, 0.0136], ["O", 0.036, 0.7493, 0.3739], ["O", 0.5018, 0.6291, 0.1747], ["P", 0.5706, 0.8792, 0.9827], ["Al", 0.9968, 0.9935, 0.8083], ["O", 0.8621, 0.0362, 0.8025], ["O", 0.6301, 0.9129, 0.0965], ["O", 0.114, 0.3786, 0.9735], ["Al", 0.6593, 0.4772, 0.8572], ["Al", 0.2369, 0.5391, 0.365], ["O", 0.6494, 0.1501, 0.6589], ["Al", 0.6335, 0.7402, 0.7956], ["P", 0.1641, 0.9526, 0.1785], ["O", 0.3181, 0.47, 0.2617], ["O", 0.2648, 0.0195, 0.5852], ["O", 0.1744, 0.1495, 0.9268], ["O", 0.4528, 0.2413, 0.532], ["O", 0.0449, 0.6756, 0.1193], ["O", 0.309, 0.6938, 0.7932], ["O", 0.0765, 0.8454, 0.5553], ["O", 0.8249, 0.0184, 0.6011], ["P", 0.8504, 0.3585, 0.7399], ["Al", 0.8501, 0.0932, 0.9406], ["O", 0.7549, 0.786, 0.7226], ["O", 0.9384, 0.724, 0.6554], ["O", 0.7757, 0.6249, 0.5894], ["O", 0.8508, 0.6162, 0.0802], ["O", 0.9105, 0.9535, 0.4231], ["P", 0.3936, 0.4237, 0.3532], ["O", 0.5405, 0.9875, 0.9259], ["Al", 0.5427, 0.6161, 0.3077], ["Al", 0.5918, 0.1262, 0.9408], ["O", 0.2877, 0.1236, 0.7637], ["Al", 0.9789, 0.3434, 0.969], ["O", 0.6973, 0.968, 0.4474], ["Al", 0.6052, 0.0151, 0.348], ["O", 0.6776, 0.6353, 0.3364], ["O", 0.1844, 0.2082, 0.5278], ["O", 0.8819, 0.8003, 0.1739], ["O", 0.5072, 0.4733, 0.3532], ["P", 0.3737, 0.8953, 0.2815], ["O", 0.8071, 0.8185, 0.5267], ["O", 0.3324, 0.1122, 0.4149], ["P", 0.4566, 0.3228, 0.8621], ["O", 0.7033, 0.0284, 0.2454], ["O", 0.6383, 0.6034, 0.8081], ["O", 0.4685, 0.7018, 0.4092], ["O", 0.617, 0.1197, 0.0851], ["P", 0.4324, 0.195, 0.42], ["O", 0.9214, 0.3782, 0.842], ["O", 0.8026, 0.4505, 0.422], ["Al", 0.2021, 0.396, 0.8672], ["O", 0.0913, 0.9118, 0.2686], ["O", 0.9959, 0.0012, 0.9506], ["Al", 0.7732, 0.1199, 0.7185], ["O", 0.1299, 0.7067, 0.9012], ["O", 0.5215, 0.7955, 0.7333], ["O", 0.1858, 0.5293, 0.8036], ["P", 0.0085, 0.6296, 0.372], ["O", 0.487, 0.9445, 0.2951], ["O", 0.1403, 0.0214, 0.4328], ["P", 0.3598, 0.7415, 0.4532], ["O", 0.8963, 0.4325, 0.6479]]}, "structure_after_r2scan": {"lattice_angstrom": [[12.039, -0.14, -0.056], [-0.14, 11.864, 0.1], [-0.056, 0.1, 12.395]], "sites_fractional": [["O", 0.4622, 0.8235, 0.0151], ["Al", 0.7665, 0.5128, 0.32], ["O", 0.3579, 0.7885, 0.2142], ["O", 0.5471, 0.4467, 0.8649], ["Al", 0.0399, 0.8991, 0.4109], ["O", 0.2794, 0.9752, 0.2387], ["O", 0.0875, 0.5431, 0.3669], ["O", 0.7698, 0.4326, 0.2022], ["P", 0.1624, 0.6509, 0.8042], ["O", 0.9613, 0.197, 0.9806], ["O", 0.1619, 0.8602, 0.1003], ["Al", 0.4035, 0.7096, 0.0985], ["O", 0.942, 0.6146, 0.4868], ["P", 0.3555, 0.0254, 0.6916], ["O", 0.0804, 0.6723, 0.6994], ["O", 0.3425, 0.859, 0.4011], ["Al", 0.1509, 0.7186, 0.0438], ["P", 0.1882, 0.162, 0.8019], ["O", 0.5059, 0.2422, 0.9076], ["P", 0.7775, 0.7471, 0.6235], ["O", 0.3678, 0.914, 0.7472], ["O", 0.136, 0.0676, 0.1284], ["O", 0.2652, 0.6677, 0.4348], ["O", 0.8085, 0.0293, 0.0583], ["O", 0.3861, 0.7622, 0.5732], ["P", 0.9211, 0.6791, 0.1602], ["O", 0.2791, 0.6653, 0.0465], ["O", 0.0511, 0.8672, 0.7514], ["P", 0.0224, 0.7846, 0.6644], ["O", 0.4611, 0.0771, 0.6503], ["O", 0.5305, 0.1439, 0.3611], ["P", 0.6979, 0.0383, 0.1132], ["O", 0.3551, 0.3805, 0.8803], ["O", 0.7453, 0.3919, 0.7773], ["O", 0.4687, 0.3155, 0.7238], ["O", 0.9126, 0.6075, 0.2827], ["O", 0.8758, 0.2464, 0.7108], ["Al", 0.3887, 0.7686, 0.7178], ["P", 0.8022, 0.9578, 0.4949], ["O", 0.924, 0.4104, 0.0732], ["O", 0.0998, 0.0902, 0.7466], ["P", 0.2248, 0.0866, 0.5019], ["P", 0.8143, 0.4654, 0.0918], ["O", 0.3223, 0.4443, 0.4602], ["Al", 0.8405, 0.5183, 0.5447], ["Al", 0.5295, 0.2137, 0.6442], ["O", 0.3815, 0.2857, 0.3366], ["O", 0.6453, 0.8326, 0.9153], ["O", 0.7314, 0.4445, 0.003], ["O", 0.1844, 0.2847, 0.7716], ["O", 0.734, 0.1452, 0.8736], ["Al", 0.0758, 0.1063, 0.0054], ["O", 0.0426, 0.7515, 0.3648], ["O", 0.4967, 0.6291, 0.1652], ["P", 0.5618, 0.8942, 0.9804], ["Al", 0.0052, 0.991, 0.8041], ["O", 0.8704, 0.0331, 0.7937], ["O", 0.6257, 0.9267, 0.0904], ["O", 0.1306, 0.3688, 0.9755], ["Al", 0.6877, 0.4838, 0.87], ["Al", 0.2281, 0.5351, 0.3868], ["O", 0.6601, 0.1747, 0.6616], ["Al", 0.6341, 0.7298, 0.8135], ["P", 0.1549, 0.9533, 0.1819], ["O", 0.2962, 0.4729, 0.2735], ["O", 0.2707, 0.0044, 0.5969], ["O", 0.1904, 0.1403, 0.9232], ["O", 0.4673, 0.2531, 0.5173], ["O", 0.0386, 0.6582, 0.1218], ["O", 0.2657, 0.7158, 0.7727], ["O", 0.0474, 0.8284, 0.5539], ["O", 0.8163, 0.0242, 0.5952], ["P", 0.865, 0.3678, 0.7455], ["Al", 0.8605, 0.0859, 0.9324], ["O", 0.6993, 0.8003, 0.6986], ["O", 0.8969, 0.7502, 0.6794], ["O", 0.7524, 0.6276, 0.5921], ["O", 0.8384, 0.5993, 0.0949], ["O", 0.9043, 0.9591, 0.4226], ["P", 0.3804, 0.4197, 0.3527], ["O", 0.5321, 0.0059, 0.9251], ["Al", 0.5397, 0.6088, 0.2942], ["Al", 0.6031, 0.1411, 0.9311], ["O", 0.3057, 0.1152, 0.7667], ["Al", 0.9919, 0.3444, 0.9673], ["O", 0.6913, 0.9793, 0.4373], ["Al", 0.6045, 0.0223, 0.3326], ["O", 0.6776, 0.619, 0.3192], ["O", 0.1948, 0.1979, 0.5372], ["O", 0.8813, 0.7926, 0.1701], ["O", 0.4972, 0.4649, 0.3401], ["P", 0.3707, 0.8914, 0.2791], ["O", 0.7896, 0.8225, 0.5202], ["O", 0.3402, 0.0999, 0.4283], ["P", 0.4695, 0.3475, 0.8436], ["O", 0.7054, 0.0409, 0.2349], ["O", 0.7161, 0.6206, 0.8445], ["O", 0.4704, 0.6923, 0.3993], ["O", 0.6326, 0.1386, 0.0719], ["P", 0.4332, 0.195, 0.4159], ["O", 0.9411, 0.393, 0.8426], ["O", 0.796, 0.445, 0.4367], ["Al", 0.2124, 0.3956, 0.8675], ["O", 0.0751, 0.9321, 0.2712], ["O", 0.0017, 0.997, 0.944], ["Al", 0.7805, 0.1275, 0.7189], ["O", 0.1075, 0.6966, 0.9039], ["O", 0.4998, 0.7131, 0.7751], ["O", 0.1778, 0.5257, 0.8041], ["P", 0.0003, 0.633, 0.381], ["O", 0.4852, 0.9462, 0.2824], ["O", 0.1461, 0.007, 0.4456], ["P", 0.3709, 0.7374, 0.4554], ["O", 0.8999, 0.449, 0.6533]]}, "run_times": ["r²SCAN and HSE06 on the channel in our DFT code, 2 runs (3 to 12 atoms): 8 to 30 s each on 16 vCPUs (AMD EPYC, Intel Xeon).", "melt, quench and vibrations of the glass with PET-MAD, 6 runs (114 atoms): 1,860 to 2,666 s each on 4 vCPUs (AMD EPYC, Intel Xeon).", "r²SCAN relaxation of the glass in our DFT code, 6 runs (114 atoms): 264 to 468 s each on 16 vCPUs (AMD EPYC, Intel Xeon).", "levels of the glass in our DFT code, once with HSE06 and twice with dielectric-dependent PBE0, 6 runs (114 atoms): 201 to 422 s each on 16 vCPUs (AMD EPYC).", "melt and quench of the film with PET-MAD, 16 runs (138 atoms): 1,365 to 2,712 s each on 4 vCPUs (AMD EPYC, Intel Xeon).", "relaxation of the sheet on the film with PET-MAD and D3, 16 runs (174 atoms): 286 to 828 s each on 4 vCPUs (AMD EPYC, Intel Xeon).", "r²SCAN+rVV10 relaxation of the stack in our DFT code, 16 runs (174 atoms): 56 to 280 s each on 16 vCPUs (AMD EPYC, Intel Xeon)."]}